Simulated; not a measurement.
{"formula": "Ti4Mo2C3Sb3", "space_group": "C2/c", "property": "plasma frequency and Fermi velocity", "method": {"name": "r²SCAN", "program": "The DFT code and BoltzTraP2 26.3.1", "known_error": "In our tests on 28 metals, its plasma frequencies missed the measured ones by 13% in the median and were mostly too high, most of all in the magnets Fe and FeSn, at 1.7 and 2.6 times the measured."}, "notes": ["BoltzTraP2 interpolated the bands from 9669 irreducible k-points. The sums over the Fermi surface are at 300 K, without spin–orbit coupling. The plasma frequency is Drude's, unscreened. All electrons are taken to have one mean free path λ, which isn't calculated. Correlations that make electrons heavier are left out."], "values": {"plasma_frequency_eV": 2.76, "rms_fermi_velocity_1e5_m_per_s": 3.08, "resistivity_times_mean_free_path_1e-16_ohm_m2": 21.6, "lowest_plasma_frequency_eV": 2.57, "highest_plasma_frequency_eV": 3.06, "resistivity_times_mean_free_path_along_best_axis_1e-16_ohm_m2": 18.6, "resistivity_times_mean_free_path_along_worst_axis_1e-16_ohm_m2": 24.3}, "structure": {"cell": {"a": 9.842, "b": 5.696, "c": 13.133, "beta": 104.37}, "sites": [["Ti", "8f", 0.1112, 0.0832, 0.0845], ["Ti", "8f", 0.2218, 0.0836, 0.4155], ["Mo", "8f", 0.0599, 0.4147, 0.9237], ["C", "4c", 0.25, 0.25, 0], ["C", "8f", 0.0853, 0.2436, 0.4998], ["Sb", "4e", 0, 0.909, 0.25], ["Sb", "8f", 0.1642, 0.4193, 0.2514]], "relaxed_in": "r²SCAN", "starting_structure": "a calculated one from the Open Quantum Materials Database"}, "ground_state": {"method": "r²SCAN", "program": "dft", "energy_above_hull_meV_per_atom": 57, "magnetic_order": "none"}, "notes_on_the_results": {"notes": ["The plasma frequency is 3.06 eV at 13° from [101], 2.63 at 4° from [10−1] and 2.57 along b, with a root mean square of 2.76. On their own k-mesh, these sums have 0.46 states per eV and atom at the Fermi level.", "The resistivity times λ is 18.6 × 10⁻¹⁶ Ω m² at 11° from [101], 22.6 at 6° from [10−1] and 24.3 along b, with a harmonic mean of 21.6."]}, "run_times": {"this_property": ["r²SCAN single point with band energies, 24 runs (24 atoms, 144 k-points): from 29 s (bands at 57 k-points) to 3.0 min (bands at 967 k-points) on 16 vCPUs, summing to 40 min.", "BoltzTraP2, band interpolation and Boltzmann transport, 4 runs (24 atoms, 10 bands): from 3 s (57 irreducible k-points) to 8 s (1,248 irreducible k-points) on 4 vCPUs (AMD EPYC), summing to 18 s.", "BoltzTraP2, band interpolation and Boltzmann transport, 2 runs (24 atoms, 10 bands): 33 s (3,427 irreducible k-points) and 4.2 min (9,669 irreducible k-points) on 32 vCPUs (Intel Xeon).", "Together these used 13 vCPU-hours."]}}